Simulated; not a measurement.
{"formula": "Sm3IrO7", "space_group": "Pm", "property": "surface energy and band edges", "of": {"face": "(1 0 0)", "terminations": ["2 O, with O at 0.20 Å and O at 0.46 Å beneath it as cut", "O, with 2 O at 0.17 Å and Sm at 0.50 Å beneath it as cut"]}, "method": {"name": "r²SCAN on a slab", "program": "our DFT code"}, "notes": ["The cut breaks 10.2 Sm–O (2.31 to 2.55 Å) and 4.1 Ir–O (1.96 Å) bonds per nm², besides 4.1 Sm–O (3.29 Å) contacts, for the two new faces together.", "The slab's two sides differ, so its energy and stress are their means, and any pair of numbers is in the order of the terminations.", "The slab is bare and stoichiometric. A learned potential (PET-OMat) chose its cut.", "The values leave out spin–orbit coupling.", "The remaining notes are on the crystal's structure and ground state.", "The crystal's structure is within 0.1 Å of space group Amm2.", "Sm is calculated as trivalent, with its 4f electrons held in the core, so their moment and levels are left out. Its PAW file is pslibrary's, regenerated with an added f projector that was set by agreement with VASP.", "Sm's empty 4f level may really lie below the conduction band, and narrow the gap.", "The ground state's values with spin–orbit coupling are our DFT code's without it, plus the changes that VASP finds in r²SCAN, since our DFT code can't add it with our PAW files that hold 4f electrons in the core.", "The magnetic orders were compared without spin–orbit coupling, which is strong on Ir, and can change which is lowest.", "r²SCAN can choose the wrong magnetic order, or give one to a crystal that really has none."], "caution": "Some of these results are doubtful; see the notes after them.", "values": {"mean_surface_energy_J_per_m2": null, "ionisation_energy_eV": null, "electron_affinity_eV": null}, "structure": {"cell": {"a": 6.514, "b": 7.409, "c": 6.598, "beta": 110.17}, "sites": [["Sm", "1a", 0, 0, 0], ["Sm", "1a", 0.4374, 0, 0.5607], ["Sm", "1b", 0.0452, 0.5, 0.1458], ["Sm", "1b", 0.5935, 0.5, 0.6074], ["Sm", "2c", 0.5547, 0.2471, 0.1165], ["Ir", "2c", 0.0136, 0.2517, 0.5728], ["O", "1a", 0.1055, 0, 0.6699], ["O", "1a", 0.3648, 0, 0.1954], ["O", "1a", 0.6261, 0, 0.9198], ["O", "1b", 0.4145, 0.5, 0.239], ["O", "1b", 0.6681, 0.5, 0.9675], ["O", "1b", 0.9176, 0.5, 0.4743], ["O", "2c", 0.0591, 0.291, 0.8787], ["O", "2c", 0.3123, 0.2933, 0.6073], ["O", "2c", 0.7005, 0.2108, 0.5148], ["O", "2c", 0.9462, 0.2124, 0.2545]], "relaxed_in": "r²SCAN", "starting_structure": "a calculated one from the Materials Project", "slab": {"atoms": 132, "thickness_A": 18.3, "surface_cell": {"a": 9.92, "b": 9.92, "gamma": 96.6}}}, "ground_state": {"method": "r²SCAN", "program": "our DFT code", "energy_above_hull_meV_per_atom": 2, "magnetic_order_without_4f_moments": "antiferromagnetic"}, "notes_on_the_results": {"notes": ["As cut, the slab seems to have an electric field inside, from a polar cut or from charge that passes between its sides, and it wasn't relaxed. Another termination of this face needn't have one. Such a field tilts a slab's levels, and makes its energy depend on its thickness. So its figures are unreliable, and none is given as a value.", "The remaining notes are on the crystal's structure and ground state.", "The crystal's relaxation began in space group Cmcm with 22 atoms in the primitive cell, and didn't keep that symmetry.", "The pattern of the opposed spins is in doubt, since the order that was lowest in rougher runs seems to lack a change of structure by which the ground state gained.", "The ground state's band edges weren't searched for again with spin–orbit coupling, so its gap with that may be too wide.", "Without a U, the gap in r²SCAN of a compound with moments on an open d shell can be several times too narrow.", "By the formula's charges, its Ir has four 5d electrons, and in an octahedron spin–orbit coupling usually leaves such an ion with no moment (J = 0). So the real crystal may well have no moments on Ir, and no order of them. In our tests K₂OsBr₆ and Ba₂YIrO₆ kept their moments even with the coupling, though both are really non-magnetic (Warzanowski et al., doi:10.1103/PhysRevB.108.125120, 2023; and Hammerath et al., arXiv:1707.06027, 2017)."], "on_the_method": {"known_error": "None applies, since it gives no value."}}, "run_times": {"this_property": ["The learned potential PET-OMat, first guess at the structure, which DFT may not use (44 atoms): 19 s on 4 vCPUs (AMD EPYC).", "The learned potential PET-OMat, screening and relaxations of candidate slabs, 5 runs: from 3.1 min (at most 96 atoms, 1 face) to 8.9 min (at most 200 atoms, 8 faces) on 16 vCPUs, summing to 24 min.", "Our DFT code, r²SCAN single point, 25 runs (spin-polarised): from 56 s (44 atoms, 60 k-points) to 16 min (132 atoms, 36 k-points, cell with vacuum) on 16 vCPUs, summing to 3.3 h.", "Our DFT code, r²SCAN single point, 4 runs (132 atoms, spin-polarised, cell with vacuum): from 13 min (36 k-points) to 44 min (45 k-points) on 32 vCPUs (Intel Xeon), summing to 1.7 h.", "Our DFT code, r²SCAN relaxation in a fixed cell, 7 runs (spin-polarised, cell with vacuum): from 3.5 min (88 atoms, 8 k-points, 8 steps) to 16 min (132 atoms, 18 k-points, 7 steps) on 16 vCPUs (AMD EPYC), summing to 61 min.", "Our DFT code, r²SCAN relaxation in a fixed cell, 2 runs (264 atoms, 4 k-points, spin-polarised, cell with vacuum): 9.5 min (7 steps) and 43 min (10 steps) on 32 vCPUs.", "Our DFT code, r²SCAN single point with band energies, 4 runs (spin-polarised): from 15 s (22 atoms, 36 k-points, bands at 1 k-point) to 26 min (264 atoms, 6 k-points, bands at 14 k-points, cell with vacuum) on 16 vCPUs (AMD EPYC), summing to 38 min.", "Our DFT code, r²SCAN single point with band energies, 2 runs (spin-polarised, cell with vacuum): 37 min (132 atoms, 45 k-points, bands at 17 k-points) and 39 min (264 atoms, 6 k-points, bands at 14 k-points) on 32 vCPUs (Intel Xeon).", "Our DFT code, HSE06 single point with band energies (22 atoms, 36 k-points, bands at 7 k-points, spin-polarised): 19 min on 16 vCPUs (Intel Xeon).", "Our DFT code, HSE06 single point, unfinished, 2 runs (88 atoms, spin-polarised, cell with vacuum): 5.0 h (6 k-points) and 8.3 h (8 k-points) on 32 vCPUs (Intel Xeon).", "Together these used 641 vCPU-hours.", "These runs were for 8 cuts of its faces together."]}}